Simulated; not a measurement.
{"formula": "Ca4Hf4O11", "space_group": "Pm", "property": "spin–orbit splittings at the band edges", "method": {"name": "r²SCAN with spin–orbit coupling", "program": "dft", "known_error": "In our tests on 11 semiconductors with no atom heavier than tellurium, r²SCAN's split-off energies were typically 5% under the measured ones (in Carrier and Wei, arXiv:cond-mat/0403409), while its gaps are usually too narrow, and its spin splittings have had only one test against measurement (Sakano et al., arXiv:1205.3005)."}, "notes": ["The bands, and so the gap, were made self-consistent with spin–orbit coupling, with no atom moved.", "Coordinates of k are in the reciprocal axes of the conventional cell."], "values": {"r²SCAN_gap_without_the_coupling_eV": 0.93, "r²SCAN_gap_with_the_coupling_eV": 0.93, "valence_top_at": "zone-boundary point k = (0.5, 0.5, 0.5)", "conduction_bottom_at": "zone-boundary point k = (0.5, 0.5, 0.5)", "valence_spin_splitting_meV": 0, "valence_spin_splitting_coefficient_α_eV_Å": 0.12, "conduction_spin_splitting_meV": 0, "conduction_spin_splitting_coefficient_α_eV_Å": 0.06}, "structure": {"cell": {"a": 5.575, "b": 7.962, "c": 5.728, "beta": 89.97}, "sites": [["Ca", "1a", 0, 0, 0], ["Ca", "1a", 0.4799, 0, 0.4953], ["Ca", "1b", 0.4967, 0.5, 0.5778], ["Ca", "1b", 0.9656, 0.5, 0.0968], ["Hf", "2c", 0.4896, 0.2503, 0.0442], ["Hf", "2c", 0.989, 0.2503, 0.547], ["O", "1a", 0.5932, 0, 0.0866], ["O", "1a", 0.8892, 0, 0.5868], ["O", "1b", 0.0859, 0.5, 0.5077], ["O", "2c", 0.1902, 0.1968, 0.2475], ["O", "2c", 0.293, 0.1988, 0.7482], ["O", "2c", 0.69, 0.2998, 0.344], ["O", "2c", 0.789, 0.3025, 0.8454]], "relaxed_in": "r²SCAN", "starting_structure": "a calculated one from the Open Quantum Materials Database"}, "ground_state": {"method": "r²SCAN", "program": "dft", "energy_above_hull_meV_per_atom": 68, "magnetic_order": "none"}, "notes_on_the_results": {"notes": ["Without the coupling, neither edge is a threefold level that lies clear of the other bands, so no split-off energy is given.", "Spins at the valence edge: the band's two branches lie within 1 meV of each other. Near the zone-boundary point k = (0.5, 0.5, 0.5) they part by 2αk, with a linear coefficient α of 0.12 eV Å along [0 1 0] and next to nothing across it. The spins keep mostly to one axis, roughly along [2 0 −3]. Their component along it makes up 98% of their squared length, with each direction of k weighted by its splitting squared. By the same measure, Rashba's pattern makes up 47%.", "Spins at the conduction edge: the band's two branches lie within 1 meV of each other. Near the zone-boundary point k = (0.5, 0.5, 0.5) they part by 2αk, with a linear coefficient α of 0.06 eV Å along [0 1 0] and next to nothing across it. The spins mix Rashba's pattern with Dresselhaus's. Their component along any one axis makes up at most 81% of their squared length, with each direction of k weighted by its splitting squared. By the same measure, Rashba's pattern makes up 58%.", "The remaining notes are on the crystal's structure and ground state.", "At its size, the gap in r²SCAN is typically 20 to 40% too narrow, by our tests, and can be under half the real one."]}, "run_times": {"this_property": ["r²SCAN+SOC single point with band energies (19 atoms, 72 k-points, with a search for the band edges over many further k-points): 2.0 min on 16 vCPUs (AMD EPYC)."]}}